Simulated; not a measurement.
{"formula": "Rb2LiEuBr6", "space_group": "Fm-3m", "property": "Bader charges", "method": {"name": "r²SCAN+rVV10, with Bader's analysis of the density", "program": "our DFT code", "known_error": "In our tests on over 100 crystals, our DFT code's and VASP's mean charges of an element differed by 0.01 e in the median, and by about 0.3 e at most, in perchlorates, where our DFT code's match a calculation with all the electrons."}, "notes": ["A Bader charge is not an oxidation state: in a salt it's usually smaller, and in an alloy it also counts how the atoms share the space.", "Our own script averages the atoms' charges, and gives any maximum of the density on a bond between two like atoms of a non-metal or metalloid to those atoms.", "The remaining notes are on the crystal's structure and ground state.", "r²SCAN puts Eu's filled 4f levels too high, which narrows the gap of a compound of divalent Eu or closes it, and its volume can be 5% too small. It also binds trivalent Eu too weakly, by about 0.6 eV for each Eu atom beyond its usual error, in our test against measurement.", "Beside the open 4f shell of trivalent Ce, Eu or Yb, the gap in r²SCAN+rVV10 usually opens at the 4f levels, and was 4 to 8 times too narrow in our tests on five oxides.", "r²SCAN+rVV10 can choose the wrong magnetic order, or give one to a crystal that really has none."], "caution": "The crystal's structure or ground state is in some doubt; see the notes after the results.", "values": {"mean_charges_e": {"Rb": 0.89, "Li": 0.91, "Eu": 1.85, "Br": -0.75}, "mean_basin_volumes_Å3": {"Rb": 31.5, "Li": 3.7, "Eu": 17.4, "Br": 40.6}}, "structure": {"cell": {"a": 10.948}, "sites": [["Rb", "8c", 0.25, 0.25, 0.25], ["Li", "4a", 0, 0, 0], ["Eu", "4b", 0.5, 0.5, 0.5], ["Br", "24e", 0.2429, 0, 0]], "relaxed_in": "r²SCAN+rVV10", "starting_structure": "a guess, made by putting other elements into another crystal's structure, and relaxing or resizing it with learned potentials"}, "ground_state": {"method": "r²SCAN+rVV10", "program": "our DFT code", "energy_above_hull_meV_per_atom": 38, "magnetic_order": "antiferromagnetic", "kind_of_order_is_decided_in_this_method": false}, "notes_on_the_results": {"notes": ["The remaining notes are on the crystal's structure and ground state.", "Its Eu has a moment of about 6 μB, which marks it as trivalent, or nearly so. The real trivalent ion has no moment in its ground state, since its orbital moment, which is left out here, cancels its spin. r²SCAN+rVV10 also puts its one empty majority-spin 4f level at or just above the Fermi level, which closes any real gap or makes it far too narrow.", "The magnetic order is undecided, since the lowest states are too close to rank with confidence. The spins lie 7.7 Å or more apart and hardly couple, so they would be paramagnetic at all but the lowest temperatures.", "A distortion to a lower symmetry strains the crystal by up to 1.6% and shifts atoms by up to 0.02 Å, which is averaged out in the structure that is given."]}, "run_times": {"this_property": ["Our DFT code, r²SCAN+rVV10 single point with Bader charges (20 atoms, 64 k-points, spin-polarised): 34 s on 16 vCPUs (Intel Xeon)."]}}